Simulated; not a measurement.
{"formula": "C6H16Br4Cu2N2", "space_group": "P2_1/c", "property": "relaxed structure and formation energy", "method": {"name": "r²SCAN+rVV10", "program": "dft", "known_error": "On molecular and organic crystals with hydrogen in our tests, none with a Hubbard U, it put 14 formation energies 0.1 eV per atom below their measured enthalpies, and made volumes 5% too small, on average. Its competing phases and elements may have used any of our builds. Put on one zero, their energies agreed within 0.13 meV per atom in nine of ten, but about one magnetic run in fifty ended in another state."}, "notes": ["The hull is built from a list of measured and predicted phases of these elements, in the same method. Most of those were relaxed by a learned potential and then loosely by DFT, which in a few left the potential's cell as it was.", "In our tests the cohesive energies of 22 transition metals missed by 0.4 eV per atom on average, and a compound carries its elements' errors in proportion.", "The formation energy leaves out zero-point energy, which matters with so much hydrogen, and in our tests those of compounds rich in N–H bonds lay 0.06 to 0.19 eV per atom below their measured enthalpies.", "An organic compound can lie far above the hull and still keep, since its bonds change only over high barriers.", "The groups are judged by their atoms' distances, and leave out bonds to metals.", "A label such as H1 counts that element's sites, in the structure's order.", "The formation energy is relative to N₂ molecules, H₂ molecules, fcc Cu, graphite and solid Br₂.", "Our list of phases has no other structure of this formula, so none was compared.", "r²SCAN binds monovalent Cu in halides too weakly against divalent Cu and the metal, by 0.3 to 0.5 eV for each Cu atom in our tests against measurement. So it makes the real CuCl, CuBr and CuI unstable, and halides with less Cu too stable.", "r²SCAN+rVV10 puts Cu's and Ag's filled d levels too high, so such a compound's gap is typically 0.6 to 1.1 eV too narrow, and can close."], "structure": {"cell": {"a": 8, "b": 7.673, "c": 11.877, "beta": 117.08}, "sites": [["N", "4e", 0.1717, 0.0918, 0.0377], ["H", "4e", 0.0127, 0.5996, 0.6546], ["H", "4e", 0.0571, 0.7481, 0.4871], ["H", "4e", 0.1089, 0.2109, 0.173], ["H", "4e", 0.1666, 0.6109, 0.2813], ["H", "4e", 0.2422, 0.2003, 0.0295], ["H", "4e", 0.2706, 0.0091, 0.1041], ["H", "4e", 0.3124, 0.0601, 0.8716], ["H", "4e", 0.3254, 0.6484, 0.4413], ["Cu", "4e", 0.4986, 0.5164, 0.1148], ["C", "4e", 0.0324, 0.1505, 0.0803], ["C", "4e", 0.0812, 0.0025, 0.9116], ["C", "4e", 0.231, 0.5523, 0.375], ["Br", "4e", 0.2198, 0.0418, 0.4166], ["Br", "4e", 0.4543, 0.7186, 0.7242]], "relaxed_in": "r²SCAN+rVV10", "before_relaxation": {"source": "a measured one from the Crystallography Open Database", "space_group": "P2_1/c", "cell": {"a": 8.015, "b": 7.804, "c": 12.286, "beta": 117.62}, "sites": [["N", "4e", 0.1705, 0.0919, 0.0348], ["H", "4e", 0.009, 0.5851, 0.6486], ["H", "4e", 0.0508, 0.7316, 0.4764], ["H", "4e", 0.1025, 0.1993, 0.1597], ["H", "4e", 0.1654, 0.6043, 0.2965], ["H", "4e", 0.2322, 0.1835, 0.0292], ["H", "4e", 0.2544, 0.0211, 0.0897], ["H", "4e", 0.2937, 0.0487, 0.8718], ["H", "4e", 0.3108, 0.6294, 0.4352], ["Cu", "4e", 0.4921, 0.5228, 0.1214], ["C", "4e", 0.0345, 0.1468, 0.0793], ["C", "4e", 0.0773, 0.0043, 0.9126], ["C", "4e", 0.2254, 0.5502, 0.3756], ["Br", "4e", 0.2291, 0.0452, 0.4199], ["Br", "4e", 0.4502, 0.7147, 0.7235]]}}, "values": {"formation_energy_eV_per_atom": -0.296, "energy_above_hull_meV_per_atom": 77, "cohesive_energy_eV_per_atom": 3.88, "band_gap_eV": 2.59, "gap_is_direct": true, "least_direct_gap_eV": 2.59, "density_g_per_cm3": 2.88, "volume_Å3_per_atom": 10.82, "magnetic_order": "none", "covalent_groups_of_non_metals_per_formula_unit": {"C6H16N2": 1}, "dimensions_of_bonding": 2, "is_polar": false, "nearest_neighbours_Å": {"N–H": 1.03, "H–C": 1.09, "H–Br": 2.31, "Cu–Br": 2.44}, "neighbours": {"N": "2 H at 1.03 and 1.04 Å (108° apart) and 2 C at 1.49 and 1.50 Å (C–N–C 112°)", "H1, H2, H3, H4, H7 and H8": "1 C at 1.09 to 1.10 Å", "H5 and H6": "1 N at 1.03 to 1.04 Å, facing 1 Br at 2.31 to 2.35 Å (N–H···Br 146 to 168°)", "Cu": "4 Br at 2.44 to 2.53 Å and 1 Cu at 2.75 Å [CuBr₄ tetrahedron, angles 101 to 112°]", "C1": "2 H at 1.09 Å (109° apart), 1 N at 1.49 Å and 1 C at 1.51 Å (N–C–C 111°)", "C2": "1 H at 1.10 Å, 1 N at 1.50 Å and 2 C at 1.51 Å", "C3": "3 H at 1.09 Å and 1 C at 1.51 Å", "Br1 and Br2": "1 H at 2.31 to 2.35 Å (bonded to another atom) and 2 Cu at 2.44 to 2.53 Å (Cu–Br–Cu 68 to 163°)"}, "lowest_mixture_of_other_formulas": [{"formula": "NH4Br", "space_group": "P-43m", "share_of_atoms": 0.4, "formation_energy_eV_per_atom": -0.6, "structure_is_from": "the Materials Project"}, {"formula": "CH4", "space_group": "I-43m", "share_of_atoms": 0.333, "formation_energy_eV_per_atom": -0.258, "structure_is_from": "the Materials Project"}, {"formula": "C", "share_of_atoms": 0.133}, {"formula": "Cu3Br4", "space_group": "P-43m", "share_of_atoms": 0.117, "formation_energy_eV_per_atom": -0.405, "structure_is_from": "OQMD"}, {"formula": "Cu", "share_of_atoms": 0.017}], "energy_above_that_mixture_meV_per_atom": 77}, "measured": ["Measured at 293 K: a = 8.015 Å, b = 7.804 Å, c = 12.286 Å and β = 117.62° (Gautier et al., Dalton Transactions, 2022; COD 7710163). The relaxed volume is 4.7% smaller. In the measured cell, the relaxed fractional coordinates put every atom but H within 0.13 Å of its measured place, and every H within 0.20 Å. A measured place of H is often rough, above all where it was found with X-rays, which hardly see H and put it too near the atom that it is bonded to. One Cu atom's nearest Cu in the measured crystal lies at 3.06 Å, and in the relaxed one those two lie 2.75 Å apart. Either the calculation or the measurement may be at fault, since published coordinates are often much less sure than the cell.", "Measured: volume 11.35 Å³/atom (293 K, diffraction)."], "notes_on_the_results": {"notes": ["DFT reaches this structure both by itself and after a learned potential has taken the relaxation's first steps. No distortion of lower symmetry was looked for, except any that an order of spins or orbitals brings, so the crystal may be unstable against one.", "Through its 4 Br, Cu shares an edge with 1 Cu, and corners with 2 Cu (Cu–Br–Cu 163°). That count leaves out N and C.", "The strongest bonds, judged by their lengths, form layers and separate C₆H₁₆N₂ groups, and the shortest contact between those is H–Br at 2.31 Å. Between atoms other than H it is N–Br at 3.26 Å.", "The relaxed crystal is itself among the listed phases, and the Materials Project or the COD lists a sample in its space group.", "No moments survive from a start with parallel spins.", "The band gap is direct, at Γ. The valence bands are as high at the zone-boundary point k = (0.5, 0, 0), to within 0.01 eV. Here k is in the reciprocal axes of the conventional cell."]}, "run_times": {"relaxation_and_ground_state": ["The learned potential PET-MAD, first guess at the structure, which DFT may not use (60 atoms): 18 s on 4 vCPUs (Intel Xeon).", "r²SCAN+rVV10 single point, 2 runs (60 atoms, 18 k-points, spin-polarised): 12 to 15 s each on 16 vCPUs (AMD EPYC).", "r²SCAN+rVV10 relaxation, 4 runs (60 atoms): from 18 s (12 k-points, 7 steps) to 35 s (18 k-points, 9 steps) on 16 vCPUs (AMD EPYC), summing to 97 s.", "r²SCAN+rVV10 single point with band energies, 2 runs (60 atoms, 18 k-points): 16 s (bands at 44 k-points) and 18 s (bands at 20 k-points) on 16 vCPUs (AMD EPYC).", "Together these used 43 vCPU-minutes."]}}